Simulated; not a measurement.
{"step": "MoO2Br* → MoOBr* + O*", "face": "hexagonal MoSi₂(10-11)", "about": "Part of a network of reactions for the thermal atomic layer deposition of MoSi2 on itself. The slab was cut from the crystal at rev-vdW-DF2's lattice (a = 4.612, c = 6.600 Å), and is 6.8 Å thick, with its lowest 45% of atoms held and Si outermost. In rev-vdW-DF2 it had the lowest surface energy, by only 0.7%, of 24 endings of 6 low-index faces that aren't polar, each in its smallest cell, at chemical potentials midway between those of the film's equilibria with its two neighbouring solids. In rev-vdW-DF2's tests of this slab with Cl, CO and an adatom, a finer k-mesh than the energies' moved an energy of adsorption by up to 0.02 eV (1.5%), a wider cell (where the site was the same) by 0.02 eV (1.3%), and more held layers by 0.03 eV (2.0%), where the percentages are of those energies' mean size. The solid MoSi2 of a cycle's reactions is the usual form, against which this one's static energy is +0.028 eV an atom in rev-vdW-DF2. The film is taken to be this form of the crystal, though it may grow in another, or be amorphous.", "method": "Plane-wave PAW DFT in our DFT code. rev-vdW-DF2 made the structures and vibrations, from starts that learned potentials proposed, and r²SCAN+rVV10, optB88-vdW and RPBE are single points on those structures. optB88-vdW is close kin to rev-vdW-DF2, so their agreement shows little, and RPBE has no dispersion, so it binds large fragments too weakly. A star marks what is adsorbed. Each fragment is alone in its cell on a clean face, where a film that grows is crowded and rough. Energies are electronic, with no zero-point energy unless they say so. The slab is Mo18Si42, with its lowest 27 atoms held, in a cell of 1.07 nm² by 22.5 Å, with a dipole correction. Its k-mesh is 2×2 shifted for structures and 3×3 for energies, which are extrapolated from a Gaussian smearing of 0.2 eV. Each energy had a search for lower electronic states. rev-vdW-DF2's also tested for a magnet, and the other methods have spin only where it found one. Wavenumbers are with the slab held still, so by the reduced mass the stretch of a bond to one of its atoms is too low, by up to about half where that atom is much the lighter. Reactants and products are each at their lowest found, and apart, from runs that aren't among those timed here. Atoms count as bonded within 1.22 times the sum of their covalent radii plus 0.1 Å, and hollows of different stacking aren't told apart.", "search": "The learned potential PET-MAD began 18 scans and 40 guesses with the bonds half made, and refined the lowest, which it also tried at 24 other places. Another learned potential climbed from 32 copies of the lowest tops. A second search began from a low pose of MoO2Br* that DFT had relaxed, and DFT also tried pulling that apart. DFT tried 3 of the lowest paths, and a lower one may exist. Moves between sites and conformers are taken to be faster than the step. One calculator jumped between all these structures, which is the likely cause of any warning on its trajectory's energy.", "known_errors": ["Against 15 barriers of small molecules on Ru, Rh, Ir and NiAl, derived from measurements (three are those of functionals that match molecular beams, one of them RPBE), the mean absolute error was 0.41 eV (46% of the mean size) in rev-vdW-DF2, 0.50 (55%) in r²SCAN+rVV10, 0.35 (39%) in optB88-vdW and 0.16 (18%) in RPBE. On average rev-vdW-DF2 put the 7 from the gas 0.56 eV (77%) too low, the 5 splittings on the surface 0.29 eV (31%) too low and the 3 recombinations 0.28 eV (22%) too high. In rev-vdW-DF2, 29 differences between them of over 0.2 eV (0.87 on average) were 58% off, and 86% had the right sign. So rev-vdW-DF2 missed our pass mark (0.2 eV and 25%, with differences under 50% off and 85% right in sign). RPBE met it. Trends between faces are barely tested. No measured case had a halogen, a precursor or a large ligand, or was on Mo or a silicide.", "In all 26 whole reactions that were checked against tabulated enthalpies (of metal halides, carbonyls and RuO₄), all four methods put the way from the gaseous precursor to the film too far uphill, by a mean 1.6 to 1.9 eV a molecule (47% to 57% of the mean size). Their spread doesn't show this error, and how it's shared among the steps is unknown.", "A random 162 steps were searched again on PET-MAD alone, about three times as hard and from another seed. In rev-vdW-DF2 its top was over 0.1 eV lower (about 14% of a typical barrier) in 24, and that much higher in 11. Only 10 of the lower ones were converged saddles that lead to the products, and those were at most 0.5 eV lower.", "As a test of the program alone, VASP made r²SCAN+rVV10 single points on the same structures for 1099 steps of smaller fragments without spin. Its barriers differed from our DFT code's by a mean 0.004 eV (0.6% of their mean size), and by at most 0.03."], "outcome": "On the lowest proposed path DFT found no saddle, and its start relaxed straight to the products. The top is no stationary point: DFT relaxed it with its reacting coordinates held where PET-MAD's path was highest, and with springs on any other bond within the adsorbate that was about to part.", "top_above_the_reactants_eV": {"r²SCAN+rVV10": 0.95, "optB88-vdW": 0.84, "RPBE": 0.97}, "reaction_energy_eV": {"rev-vdW-DF2": -0.07, "r²SCAN+rVV10": -0.02, "optB88-vdW": -0.08, "RPBE": 0.03, "range": "0.11 eV, of values near zero (0.06 eV without RPBE)", "signs": "too near zero to tell"}, "rates": {"about": "By transition-state theory, at kT/h over the highest in free energy of the top and the two sides, with no tunnelling, diffusion or count of equivalent paths. Where two fragments meet, a constant is per site, and is to be multiplied by both coverages. The adsorbate's atoms vibrate harmonically on a rigid slab, with imaginary modes and those under 50 cm⁻¹ raised to that, which understates the entropy of what is loosely bound.", "°C": [200, 300, 400], "forward": {"rev-vdW-DF2_zero_point_change_to_the_top_eV": -0.02, "rev-vdW-DF2_prefactor_over_the_top_at_300_°C_per_s": "2.8e+12", "log10_rate_constant_per_s": {"rev-vdW-DF2": [3.2, 4.8, 6.0], "r²SCAN+rVV10": [2.5, 4.3, 5.5], "optB88-vdW": [3.7, 5.2, 6.3], "RPBE": [2.3, 4.1, 5.4], "range": [1.4, 1.1, 0.9], "range_without_RPBE": [1.2, 0.9, 0.8]}}, "backward": {"rev-vdW-DF2_zero_point_change_to_the_top_eV": -0.02, "rev-vdW-DF2_prefactor_over_the_top_at_300_°C_per_s": "6.2e+12", "log10_rate_constant_per_s": {"rev-vdW-DF2": [2.8, 4.6, 5.8], "r²SCAN+rVV10": [2.6, 4.4, 5.7], "optB88-vdW": [3.1, 4.8, 6.0], "RPBE": [2.9, 4.7, 5.9], "range": [0.5, 0.4, 0.3], "range_without_RPBE": [0.5, 0.4, 0.3]}}}, "in_rev-vdW-DF2": {"apart": {"MoO2Br*": "Mo to 2 Mo and 3 Si; O to 1 Si; O to 1 Mo and 1 Si", "MoOBr*": "Mo to 2 Mo and 3 Si; Br to 1 Si; O to 1 Mo and 1 Si", "O*": "O to 2 Si"}, "along_the_path": {"top": {"eV_against_the_top_on_the_structures_mesh": 0.0, "parting_Mo1–O4_Å": 2.7, "bonded": "Mo to 2 Mo and 3 Si; O to 1 Mo and 1 Si; O to 2 Si"}, "after": {"eV_against_the_top_on_the_structures_mesh": -0.49, "parting_Mo1–O4_Å": 3.4, "bonded": "Mo to 2 Mo and 3 Si; O to 1 Mo and 1 Si; O to 2 Si"}}, "at_the_top": {"bonds_to_the_slab_Å": {"Mo1–Mo(s)": [2.48, 3.16], "Mo1–Si(s)": [2.5, 2.75, 2.82], "O3–Si(s)": [1.72], "O3–Mo(s)": [2.23], "O4–Si(s)": [1.72, 1.75]}, "own_bonds_Å": {"Mo1–Br2": 2.47, "Mo1–O3": 2.07}, "bader_charge_e": -2.43, "bader_charges_e": {"Mo1": 0.95, "Br2": -0.43, "O3": -1.36, "O4": -1.59}, "work_function_eV": {"clean": 5.07, "with_it": 5.37}, "d_band_centre_of_the_bonded_atoms_when_clean_eV": -0.19, "largest_move_of_a_slab_atom_Å": 0.42, "wavenumbers_cm-1": "23 51 77 132 152 250 258 323 363 478 537 543", "structure_Å": "Mo1 0.00 0.00 0.61; Br2 -0.19 -0.95 2.88; O3 -1.55 1.37 0.59; O4 0.68 -2.61 0.43; Mo(s) 0.67 -0.29 -1.76; Mo(s) -0.73 2.53 -1.14; Si(s) -1.65 -1.52 -0.48; Si(s) 1.69 1.96 -0.51; Si(s) 2.69 -0.41 0.17; Si(s) -3.17 1.04 0.10; Si(s) 1.61 -2.64 -1.01; Si(s) -0.37 -3.97 0.12"}}, "notes": ["Another path has a saddle in rev-vdW-DF2, at +0.19 eV from this top."], "run_times": ["a search for a fragment's poses with the learned potential PET-MAD (64 atoms): 513 s on 16 vCPUs (Intel Xeon).", "a search for a step's saddles with the learned potential PET-MAD, 2 runs (64 atoms): 680 to 1,240 s each on 16 vCPUs (AMD EPYC, Intel Xeon).", "rev-vdW-DF2 search for a saddle and its ends in our DFT code, with the learned potential PET-MAD choosing the steps, 4 runs (64 atoms): 216 to 945 s each on 16 vCPUs (AMD EPYC, Intel Xeon).", "rev-vdW-DF2 relaxation of a slab in our DFT code (60 atoms): 35 s on 16 vCPUs (Intel Xeon).", "rev-vdW-DF2 single point on a slab in our DFT code, with a search for lower electronic states, 3 runs (60 to 64 atoms): 17 to 202 s each on 16 vCPUs (AMD EPYC).", "r²SCAN+rVV10 single point on a slab in our DFT code, with a search for lower electronic states, 2 runs (60 to 64 atoms): 61 to 96 s each on 16 vCPUs (AMD EPYC).", "optB88-vdW single point on a slab in our DFT code, with a search for lower electronic states, 2 runs (60 to 64 atoms): 37 to 101 s each on 16 vCPUs (AMD EPYC, Intel Xeon).", "RPBE single point on a slab in our DFT code, with a search for lower electronic states, 2 runs (60 to 64 atoms): 21 to 34 s each on 16 vCPUs (AMD EPYC, Intel Xeon).", "searches for saddles and their ends with a learned potential, and not DFT (64 atoms): 24 s on one shared H100.", "rev-vdW-DF2 force constants of an adsorbate by finite differences in our DFT code (64 atoms): 190 s on 16 vCPUs (AMD EPYC)."]}